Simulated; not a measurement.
{"formula": "CaHg4F12", "space_group": "I4/mmm", "property": "electric field gradients and quadrupole couplings", "method": {"name": "r²SCAN", "program": "dft", "known_error": "These runs use's own PAW data, which differ from the ground state's."}, "notes": ["The gradients are for atoms at rest. Vzz is the tensor's principal value of largest size. A coupling is the size of eQVzz/h, for the isotope's tabulated quadrupole moment Q (Stone, IAEA, INDC(NDS)-0833, 2021). A site's number counts its element's sites in the structure's order.", "Spin–orbit coupling is left out, which can move the gradients at and beside Hg. In our tests it moved some heavy elements' by next to nothing, and Bi's in Bi₂Se₃ by over half.", "We haven't compared a gradient at Hg with measurement, so the known error doesn't cover it."], "caution": "Some of these results are doubtful; see the notes after them.", "structure": {"cell": {"a": 8.616, "c": 8.239}, "sites": [["Ca", "2a", 0, 0, 0], ["Hg", "8f", 0.25, 0.25, 0.25], ["F", "8h", 0.2964, 0.2964, 0], ["F", "16n", 0, 0.2222, 0.1734]], "relaxed_in": "r²SCAN", "starting_structure": "a calculated one from the Alexandria database"}, "values": {"sites": {"Ca": {"Vzz_1e21_V_per_m2": -0.85, "asymmetry": 0.0, "isotope": "43Ca", "quadrupole_coupling_size_MHz": 0.842, "highest_NQR_line_MHz": 0.18}, "Hg": {"Vzz_1e21_V_per_m2": -9.03, "asymmetry": 0.21, "Vzz_axis": "at 67° to its shortest bond (to F)", "isotope": "201Hg", "quadrupole_coupling_size_MHz": 84.5, "highest_NQR_line_MHz": 42.6}, "F1": {"Vzz_1e21_V_per_m2": 22.9, "asymmetry": 0.09}, "F2": {"Vzz_1e21_V_per_m2": 13.8, "asymmetry": 0.41}}}, "ground_state": {"method": "r²SCAN", "program": "dft", "energy_above_hull_meV_per_atom": 63, "magnetic_order": "none"}, "notes_on_the_results": {"notes": ["At Hg, a coarser mesh of k-points changes the gradient by 7%.", "At Ca, F1 and F2, a coarser mesh of k-points may change the gradient by up to a quarter, or by 0.04 × 10²¹ V/m² where it is small.", "The remaining notes are on the crystal's structure and ground state.", "The ground state's Fermi level lies about 0.6 eV below a gap of about 1.8 eV, with 2 holes between them for every 17 atoms.", "By the formula's charges, there are holes on its Hg or its anions, which r²SCAN may spread too far. So the real crystal may have moments or a gap, as most other salts with such holes do in our calculations."]}, "run_times": {"this_property": ["r²SCAN single point with electric field gradients (17 atoms, 9×9×9 k-mesh): 81 s on 4 vCPUs (Intel Xeon).", "r²SCAN single point with electric field gradients on a coarser k-mesh as a check (17 atoms, 7×7×7 k-mesh): 28 s on 4 vCPUs (Intel Xeon).", "Together these used 7.3 vCPU-minutes."]}}